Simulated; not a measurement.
{"formula": "BiCu2InSe4", "space_group": "I-42m", "property": "lattice thermal conductivity", "of": {"temperature_K": 300}, "method": {"name": "the phonons' Boltzmann equation by relaxation times, with three-phonon and isotope scattering, and wave-like tunnelling between branches, on forces from r²SCAN+rVV10", "program": "The DFT code and phono3py 4.13, with our own scripts for the force constants", "known_error": "In our tests near 300 K, some in PBEsol, crystals that were too anharmonic for this method or had imaginary modes came out at 0.3 to 4 times the measured value."}, "notes": ["The crystal is taken as perfectly ordered, and any mixing of its elements on one kind of site, as in a solid solution, would usually lower the conductivity, and greatly if their masses differ widely.", "Wavevectors q are in the reciprocal axes of the conventional cell.", "The vibrations are calculated without spin–orbit coupling, which can shift them with such heavy atoms.", "The remaining notes are on the crystal's structure and ground state.", "r²SCAN+rVV10 puts Cu's and Ag's filled d levels too high, so such a compound's gap is typically 0.6 to 1.1 eV too narrow, and can close.", "With spin–orbit coupling a gap in r²SCAN+rVV10 is usually too narrow, so it needn't be nearer the real one than the gap without."], "caution": "Some of these results are doubtful; see the notes after them.", "structure": {"cell": {"a": 5.967, "c": 11.597}, "sites": [["Bi", "2a", 0, 0, 0], ["Cu", "4d", 0, 0.5, 0.25], ["In", "2b", 0, 0, 0.5], ["Se", "8i", 0.233, 0.233, 0.3522]], "relaxed_in": "r²SCAN+rVV10", "starting_structure": "a calculated one from the Alexandria database"}, "values": {"conductivity_W_per_m_K": null}, "ground_state": {"method": "r²SCAN+rVV10", "program": "dft", "energy_above_hull_meV_per_atom": 90, "magnetic_order": "none"}, "notes_on_the_results": {"notes": ["The conductivity isn't settled, since the fitted force constants give imaginary phonons, among them one of 8i cm⁻¹ at q = (1/6, 0, 0) (in the Brillouin zone of I-42m), with 42% of its kinetic energy on Se, 26% on Bi, 19% on In and 13% on Cu, which may be the fit's error or a real instability.", "With the imaginary modes simply left out, phono3py gives 0.52 W/(m K) at 300 K, as a mean over directions, with principal values from 0.35 to 0.61. That is by relaxation times and tunnelling, and without four-phonon scattering. It may be far off, and counts as no value. In our test in DFT, five real crystals with modes of up to 110i cm⁻¹ came out at 0.3 to 1.9 times their measured conductivities.", "A separate calculation of its harmonic spectrum, by frozen waves, found no imaginary mode at its own wavevectors."]}, "run_times": {"this_property": ["Drawing of randomly displaced supercells: 2 s on 4 vCPUs (AMD EPYC).", "r²SCAN+rVV10 single point, 116 runs: from 7 s (32 atoms, 2×2×2 k-mesh) to 47 s (40 atoms, 12 k-points) on 16 vCPUs, summing to 26 min.", "r²SCAN+rVV10 single point, 28 runs (24 atoms): from 17 s (9 k-points) to 29 s (12 k-points) on 4 vCPUs (AMD EPYC), summing to 11 min.", "r²SCAN DFPT permittivity and Born charges with their ground state (8 atoms, 147 k-points, further k-points of its own for the field's response): 28 s on 16 vCPUs (AMD EPYC).", "phono3py, harmonic phonons, after a fit of force constants to given forces (8 atoms, 1,210 q-points): 23 s on 16 vCPUs (AMD EPYC).", "phono3py, phonon Boltzmann transport by relaxation times with three-phonon scattering, after a fit of force constants to given forces (8 atoms, 1,210 q-points): 58 s on 16 vCPUs (AMD EPYC).", "Together these used 8.3 vCPU-hours."]}}